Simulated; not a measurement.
{"fragment": "CH3OH", "formula": "CH4O", "covered_by": "CH2CHCH2*, 3 in the cell, or 2.7 a nm²", "face": "Mo(110)", "about": "Part of a network of reactions for the thermal atomic layer deposition of Mo on itself. The slab was cut from the crystal at rev-vdW-DF2's lattice (a = 3.149 Å), and is 6.7 Å thick, with its lowest 50% of atoms held. In rev-vdW-DF2's tests of this slab with Cl, CO and an adatom, a finer k-mesh than the energies' moved an energy of adsorption by up to 0.03 eV (1.5%), a wider cell (where the site was the same) by 0.02 eV (0.8%), and more held layers by 0.02 eV (0.9%), where the percentages are of those energies' mean size. ", "method": "Plane-wave PAW DFT in our DFT code. rev-vdW-DF2 made the structures and vibrations, from starts that learned potentials proposed, and r²SCAN+rVV10, optB88-vdW and RPBE are single points on those structures. optB88-vdW is close kin to rev-vdW-DF2, so their agreement shows little. RPBE has no dispersion, so it binds large fragments too weakly, to the slab and to each other. A star marks what is adsorbed. Energies are electronic, with no zero-point energy unless they say so. PET-MAD ran with D3 dispersion. The slab is Mo64, with its lowest 32 atoms held, in a cell of 1.12 nm² by 25 Å, with a dipole correction. Its k-mesh is 2×2 shifted for structures and 3×3 for energies, which are extrapolated from a Gaussian smearing of 0.2 eV. Each energy had a search for lower electronic states. rev-vdW-DF2's also tested for a magnet, and the other methods have spin only where it found one. In a bond or a structure the slab's atoms are marked (s) and the layer's (l), and z is from the slab's highest atom under the layer alone. Atoms count as bonded within 1.22 times the sum of their covalent radii plus 0.1 Å, and hollows of different stacking aren't told apart. Wavenumbers are with the slab held still, so by the reduced mass the stretch of a bond to one of its atoms is too low, by up to about half where that atom is much the lighter. The layer is held still too, so the stretch of a heavy atom's bond to one of its light atoms can be several times too low. The layer's copies are spectators, and whatever the equation names is added to them. Every structure has that same count, which stay whole on the slab but are arranged anew, and its energy is taken against the layer alone, as its own search arranged it, which needn't be the lowest way. What is added can squeeze the spectators into the rest of a small cell, which can cost more than on a wide face at this coverage. Only a metal atom that is added, bare or in a complex, may bond to spectators, and not if one of its ligands is their like. Any other bond to one counts as another species, and so as another step. Whether such a layer would form, or last at a process's temperature, isn't tested here.", "the_layer_alone_in_rev-vdW-DF2": {"copies_by_their_bonds": {"C to 1 Mo; C to 2 Mo; C to 3 Mo; H to 1 Mo (×2)": 2, "C to 1 Mo; C to 3 Mo (×2); H to 1 Mo (×2)": 1}}, "known_errors": ["Against 9 binding energies of H, O and small molecules on Ru, Rh and Ir, derived from measurements, the mean absolute error was 0.33 eV (29% of the mean size) in rev-vdW-DF2, 0.49 (43%) in r²SCAN+rVV10, 0.33 (29%) in optB88-vdW and 0.29 (25%) in RPBE. In rev-vdW-DF2, all of them were too strong. RPBE's error is mostly that of NH₃ and two alkanes, which it binds too weakly or not at all. In rev-vdW-DF2, 7 differences between them of over 0.2 eV (0.61 on average) were 25% off, and 100% had the right sign. So rev-vdW-DF2 missed our pass mark (0.2 eV and 25%, with differences under 50% off and 85% right in sign). Trends between faces are barely tested. No measured case had a halogen, a precursor or a large ligand, or was on Mo or a compound.", "That check is of clean faces. Among spectators only two values were checked, water's binding among O on Ru and CO's barrier to burning among O on Rh (with 0.44 of a layer, against the measured 0.5), and the mean absolute error was 0.18 eV (20% of the mean size) in rev-vdW-DF2, 0.33 (37%) in r²SCAN+rVV10, 0.18 (21%) in optB88-vdW and 0.27 (30%) in RPBE. These are too few for a pass.", "A lower arrangement may exist. A fragment that is no step's reactant has seldom had such a start.", "Of 161 random states and tops on covered faces, a search twice as long from another seed found one lower by over 0.1 eV for 29 (18%), by 1.12 eV at most, and only a higher one for 25. It found one for 1 of the 2 that had none.", "In 14 random cases with no spin in the narrower cells, VASP's r²SCAN+rVV10 gave the saddles' heights over their two ends within 0.008 eV of this program's on average (1.0% of their mean size), and 0.04 eV at worst."], "search": "The learned potential PET-MAD relaxed 72 starts, and then 32 changes to the lowest. Another learned potential relaxed the lowest again. DFT relaxed 5 of the proposed structures.", "reaction": "CH3OH(g) → CH3OH*", "its_energy_eV": {"covered": {"rev-vdW-DF2": -0.64, "r²SCAN+rVV10": -0.76, "optB88-vdW": -0.7, "RPBE": 0.03, "range": "0.79 eV, 148% of their mean size (0.12 eV without RPBE)", "signs": "too near zero to tell"}, "clean": {"rev-vdW-DF2": -0.84, "r²SCAN+rVV10": -0.96, "optB88-vdW": -0.87, "RPBE": -0.27}}, "rise_from_the_clean_face_eV": {"rev-vdW-DF2": 0.2, "r²SCAN+rVV10": 0.21, "optB88-vdW": 0.17, "RPBE": 0.3, "range": "0.13 eV, 59% of their mean size (0.04 eV without RPBE)", "signs": "agree"}, "in_rev-vdW-DF2": {"bonded": "O to 1 Mo", "bonded_on_the_clean_face": "O to 1 Mo", "bonds_to_the_slab_Å": {"O5–Mo(s)": [2.33]}, "own_bonds_Å": {"C1–H2": 1.1, "C1–H3": 1.1, "C1–H4": 1.1, "C1–O5": 1.44, "O5–H6": 0.99}, "bader_charge_e": -0.05, "bader_charges_e": {"C1": 0.45, "H2": 0.03, "H3": 0.02, "H4": 0.01, "O5": -1.11, "H6": 0.55}, "work_function_eV": {"the_layer_alone": 3.64, "with_it": 3.27}, "wavenumbers_cm-1": "74 83 139 158 160 239 522 962 1033 1125 1270 1405 1425 1442 2909 2986 3032 3358", "to_the_nearest_spectators_Å": ["H6–C(l) 2.39", "H2–H(l) 2.50", "O5–H(l) 2.79"], "structure_Å": "C1 0.00 0.00 3.26; H2 0.72 0.82 3.36; H3 -0.97 0.41 2.93; H4 -0.10 -0.52 4.23; O5 0.54 -0.90 2.27; H6 -0.04 -1.70 2.17; Mo(s) 0.52 -0.60 -0.04; C(l) -1.55 -3.56 2.17; H(l) 2.69 1.64 2.06; H(l) 1.89 -3.34 2.08"}, "run_times": ["a search for a fragment's layers with the learned potential PET-MAD (128 atoms): 2,305 s on 16 vCPUs (AMD EPYC).", "anneals by molecular dynamics, and relaxations with a learned potential, and not DFT (88 atoms): 115 s on one shared H100.", "relaxations with a learned potential, and not DFT, 2 runs (88 to 94 atoms): 1 to 2 s each on one shared H100.", "rev-vdW-DF2 relaxation of a slab in our DFT code, 9 runs (88 to 94 atoms): 65 to 374 s each on 16 vCPUs (AMD EPYC, Intel Xeon).", "rev-vdW-DF2 single point on a slab in our DFT code, with a search for lower electronic states, 3 runs (88 to 94 atoms): 36 to 686 s each on 16 vCPUs (AMD EPYC, Intel Xeon).", "a search for a fragment's poses with the learned potential PET-MAD (70 atoms): 112 s on 16 vCPUs (AMD EPYC).", "a search for a fragment's poses among spectators with the learned potential PET-MAD (94 atoms): 507 s on 16 vCPUs (AMD EPYC).", "r²SCAN+rVV10 single point on a slab in our DFT code, with a search for lower electronic states, 2 runs (88 to 94 atoms): 230 to 352 s each on 16 vCPUs (AMD EPYC, Intel Xeon).", "optB88-vdW single point on a slab in our DFT code, with a search for lower electronic states, 2 runs (88 to 94 atoms): 41 to 201 s each on 16 vCPUs (AMD EPYC, Intel Xeon).", "RPBE single point on a slab in our DFT code, with a search for lower electronic states, 2 runs (88 to 94 atoms): 42 to 102 s each on 16 vCPUs (AMD EPYC).", "rev-vdW-DF2 force constants of an adsorbate by finite differences in our DFT code (94 atoms): 1,012 s on 16 vCPUs (Intel Xeon)."]}